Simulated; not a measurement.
{"material": "rutile TiO₂ with 1 La for Ti and 1 interstitial H in 16 formula units, in the lowest arrangement found, stress-free", "wanted": "its permittivity, soft modes and gap, as a capacitor's dielectric", "series": ["rutile TiO₂ with 1 M for Ti and 1 interstitial H in 16 formula units, in the lowest arrangement found, stress-free: M changes", "rutile TiO₂ with n times 1 La for Ti and 1 interstitial H, in the lowest arrangement found, stress-free: the share changes", "rutile TiO₂ with 1 La for Ti in 16 formula units, made neutral, in the lowest arrangement found, stress-free: what makes it neutral changes"], "method": "Plane-wave PAW DFT in VASP 6.6.1 (a patched build, r10), at 0 K and without spin, in a neutral periodic cell, Ti₁₅LaHO₃₂. It has a cutoff of 600 eV, mostly the GW potentials, a correction for Pulay stress, and 8 k-points, moved a quarter of a step off Γ. The learned potential PET-MAD relaxed all 10 distinct arrangements of the added and missing atoms. It then searched for distortions from 214 shaken starts, and PBEsol relaxed its lowest 6 minima and went on from the lowest. The arrangements had two searches, of which the second and longer favoured symmetric ones, and replaced the first only if PBEsol put it 3 meV per formula unit lower. Each functional relaxed the atoms and the lattice itself, and went on downhill wherever a vibration at Γ was unstable, alone or with a strain, whose stiffness was taken from the learned potential. So only distortions with this cell's period were tried. Force constants are by central differences: along all 144 directions in PBEsol, and along the soft and polar ones (21 in r²SCAN+rVV10 and 26 in the LDA) in the others, with PBEsol's between the rest. Optical permittivities and Born charges are by perturbation theory, which VASP doesn't have for meta-GGAs. So each permittivity that is labelled r²SCAN+rVV10 has that functional's structure and forces, but PBEsol's optical part and Born charges on that structure. For fields of 1 MV/cm, the atoms are relaxed at fixed strain under the field's forces on their zero-field Born charges, with the symmetry that the field leaves. Gaps are on a finer mesh through Γ. A hybrid's is for the r²SCAN+rVV10 structure, as PBEsol's gap there plus the hybrid's change from it on a coarse mesh. The dielectric-dependent hybrid is PBE0 with its share of exact exchange set to 1 over PBEsol's mean optical permittivity there.", "definitions": "Permittivities are relative and at fixed strain, for one domain with classical ions at 0 K, and have no part from moving walls, hopping defects or carriers. a, b and c are the conventional axes of the ideal rutile structure, as this cell deforms them. Where it shears them, values along a, b and c are along the three perpendicular directions that lie nearest to them. A mean is a third of the trace. A numerical range is for every force constant being 0.1 eV/Å² stiffer or softer, and a permittivity is given as over a value where a direction that carries a dipole is too flat to resolve. The permittivity between two fields is the change in electric displacement over the change in field, each applied to the relaxed cell. An axis's soft mode is the lowest transverse vibration that gives at least a tenth of the ions' permittivity along it, or else the one that gives most. Where several give about a tenth, a slight change in the forces can change which that is. A negative frequency is an imaginary one. A polar distortion is one that allows a polarisation which the ions on their ideal sites wouldn't, and may be only a dopant's off-centring. Shifts are from the nearest ideal sites, less the anions' mean shift. Their polarisation has no part from the electrons, and includes that of the atoms that move around a dopant or vacancy, which isn't ferroelectricity. Space groups hold within 0.012 Å, and coordinations are Hoppe's effective ones. A cell's framework is the bonds of the cations on Ti's sites, up to 1.3 times each one's mean length. The cell counts as its phase while it keeps most of the ideal framework's bonds, gains few others, and keeps roughly its shape, so it may be tilted, distorted, or rebuilt around a dopant.", "known_errors": ["Against measurements, where the first method is judged by marks that were set beforehand. In these checks alone, a cell with any polar distortion counts as having a 1/ε of 0, since none of the measured crystals is ferroelectric.", "1/ε of rutile, anatase, SnO₂ and GeO₂ at room temperature, in r²SCAN+rVV10, PBEsol and the LDA: 7 values are off by a mean 27%, 31% and 21%, or with signs −23%, −31% and −19% (mark 20%). That misses.", "1/ε of rutile, titanates and BaZrO₃ under 50 K, in r²SCAN+rVV10, PBEsol and the LDA: 6 values are off by a mean 32%, 49% and 31%, or with signs −27%, −49% and −2.7% (mark 20%). That misses.", "1/ε between undoped oxides or their axes, in r²SCAN+rVV10, PBEsol and the LDA: 20 changes are off by 23%, 24% and 26% of their mean size (mark 50%); the sign is right in 20, 20 and 20 of 20 (mark 80%). That passes. Scored again afterwards, with each polar cell's own permittivity: 20 changes are off by 24%, 26% and 26% of their mean size; the sign is right in 20, 19 and 20 of 20.", "1/ε with doping or alloying, in rutile, perovskites and MgO, where Al in rutile has only a sign, in r²SCAN+rVV10, PBEsol and the LDA: 7 changes are off by 132%, 122% and 136% of their mean size (mark 50%); the sign is right in 8, 5 and 7 of 10 (mark 80%). That misses. Scored again afterwards, with each polar cell's own permittivity: 7 changes are off by 62%, 72% and 63% of their mean size; the sign is right in 8, 6 and 7 of 10.", "SrTiO₃'s permittivity between ±1 MV/cm at room temperature, from a fit that is probably extrapolated, and which of two directions in rutile a field lowers more, in r²SCAN+rVV10, PBEsol and the LDA: 1 value is off by 39%, 54% and 17%, or with signs 39%, 54% and 17% (mark 30%); the sign is right in 1, 1 and 1 of 1 (mark 100%). That misses.", "Undoped oxides' soft modes at room temperature, in r²SCAN+rVV10, PBEsol and the LDA: 11 values are off by a mean 17%, 27% and 15%, or with signs −14%, −27% and −9% (mark 15%). That misses.", "Undoped oxides' lattice constants at room temperature, in r²SCAN+rVV10, PBEsol and the LDA: 12 values are off by a mean 0.2%, 0.3% and 1.2%, or with signs −0.2%, −0.3% and −1.2% (mark 0.5%). That passes.", "Undoped oxides' optical permittivity, which for the first method is PBEsol's on its structure, in r²SCAN+rVV10, PBEsol and the LDA: 7 values are off by a mean 15%, 16% and 15%, or with signs 15%, 16% and 15% (mark 10%). That misses.", "Undoped oxides' gaps, mostly optical ones, in HSE06, the dielectric-dependent hybrid, r²SCAN+rVV10, PBEsol and the LDA: 18 values are off by a mean 8%, 6%, 29%, 42% and 40%, or with signs −2.6%, 3.0%, −29%, −42% and −40% (mark 10%); 11 changes are off by 38%, 20%, 38%, 48% and 43% of their mean size (mark 50%); the sign is right in 10, 11, 10, 9 and 10 of 11 (mark 80%). That passes.", "Undoped rutile TiO₂ is much too soft here. Its permittivity in r²SCAN+rVV10 is about 270 along a and 440 along c, against a measured 90 and 167 at room temperature, and 115 and 251 at 4 K (Samara and Peercy). So it probably turns polar too readily with strain or dopants. In PBEsol even the stress-free crystal distorts, by its vibration at (½, ½, ¼), which the real one doesn't.", "A ferroelectric cell's permittivity is that of one frozen domain. So a dopant or strain that makes it more polar can lower it here, and yet raise it at room temperature, by bringing the Curie point nearer. No such permittivity has a check against measurements.", "A finer k-mesh moved a soft mode's force constant by up to 0.1 eV/Å² in rutile, anatase and SrTiO₃, which is about 3% of a permittivity of 100, and 30% of one of 1,000. Equivalent axes can differ by as much. Four cases were repeated whole on finer meshes, which moved their gaps by under 1%.", "In the first 63 repeats in Quantum ESPRESSO, with other potentials, PBEsol's 1/ε differed by a median 3%. Soft crystals differed more: KTaO₃'s permittivity was about 330 here and 2,500 there, and BaO's 109 and 75.", "A doped cell is one arrangement, and not an average over them. So the arrangement, and the cell's shape, can decide the sign of a change, and of a trend with the share.", "The learned potential slightly favours polar forms. Of the first 135 cells that were searched again from another seed, two ended lower, by 1 and 4 meV per formula unit. "], "doubts": ["Some of these results are doubtful; see the notes after them."], "static_permittivity_along_a_b_c": {"r²SCAN+rVV10": [129, 163, 223], "PBEsol": [131, 189, 333], "LDA": [124, 154, 206]}, "mean_static_permittivity": {"r²SCAN+rVV10": 171, "PBEsol": 217, "LDA": 161}, "principal_static_permittivities": {"r²SCAN+rVV10": [109, 174, 231], "PBEsol": [118, 197, 337], "LDA": [107, 170, 208]}, "optical_permittivity_along_a_b_c": {"PBEsol on the r²SCAN+rVV10 structure": [6.82, 6.81, 7.93], "PBEsol": [6.76, 6.75, 7.86], "LDA": [6.96, 6.97, 8.08]}, "along c (the most polarisable axis in PBEsol)": {"static_permittivity's_numerical_range": {"r²SCAN+rVV10": [204, 248], "PBEsol": [283, 418], "LDA": [194, 220]}, "permittivity_between_fields_of_±1_MV_per_cm": {"r²SCAN+rVV10": 284, "PBEsol": 350, "LDA": 248}, "polarisation_gained_in_each_field_uC_per_cm2": {"r²SCAN+rVV10": [15.87, 34.32], "PBEsol": [18.17, 43.55], "LDA": [14.78, 28.99]}, "energy_stored_in_each_field_J_per_cm3": {"r²SCAN+rVV10": [7.21, 14.04], "PBEsol": [7.41, 18.31], "LDA": [6.88, 13.43]}}, "soft_mode_along_a_b_c_per_cm": {"r²SCAN+rVV10": [111, 49, 68], "PBEsol": [107, 43, 43], "LDA": [120, 52, 84]}, "its_share_of_the_ions'_permittivity": {"r²SCAN+rVV10": [0.18, 0.3, 0.23], "PBEsol": [0.2, 0.29, 0.26], "LDA": [0.15, 0.21, 0.19]}, "the_cell's_lowest_and_highest_optical_vibration_per_cm": {"PBEsol": [43, 3147]}, "gap_eV": {"r²SCAN+rVV10": 2.31, "PBEsol": 1.98, "LDA": 1.93, "HSE06": 3.49, "dielectric-dependent hybrid": 3.2}, "dielectric-dependent_hybrid's_share_of_exact_exchange": 0.139, "space_group": {"r²SCAN+rVV10": "P1, whose arrangement is itself polar", "PBEsol": "P1, whose arrangement is itself polar", "LDA": "P1, whose arrangement is itself polar"}, "a_b_c_A": {"r²SCAN+rVV10": [4.597, 4.674, 3.016], "PBEsol": [4.602, 4.681, 3.006], "LDA": [4.543, 4.64, 2.982]}, "angles_deg": {"r²SCAN+rVV10": [90.0, 89.9, 91.1], "PBEsol": [90.1, 89.9, 91.2], "LDA": [90.0, 90.0, 90.9]}, "volume_per_formula_unit_A3": {"r²SCAN+rVV10": 32.39, "PBEsol": 32.37, "LDA": 31.43}, "mean_polar_shift_of_Ti_along_a_b_c_A": {"r²SCAN+rVV10": [-0.007, 0.026, 0.036], "PBEsol": [-0.009, 0.025, 0.047], "LDA": [-0.004, 0.024, 0.028]}, "polarisation_of_the_ions'_shifts_by_formal_charges_uC_per_cm2": {"r²SCAN+rVV10": 10.4, "PBEsol": 11.8, "LDA": 10.0}, "what_explains_them_in_r²SCAN+rVV10": {"by_element": {"Ti": {"mean_bond_A": 1.95, "shortest_bond_A": 1.817, "coordination": 5.6, "largest_shift_A": 0.23, "mean_PBEsol_born_charge_along_a_b_c_e": [5.9, 5.93, 7.12]}, "La": {"mean_bond_A": 2.315, "shortest_bond_A": 2.248, "coordination": 6.1, "largest_shift_A": 0.36, "mean_PBEsol_born_charge_along_a_b_c_e": [4.49, 4.47, 5.13]}, "O": {"largest_shift_A": 0.53, "mean_PBEsol_born_charge_along_a_b_c_e": [-2.93, -2.94, -3.51]}, "H": {"mean_bond_A": 0.983, "shortest_bond_A": 0.983, "coordination": 1.0, "largest_shift_A": 0.26, "mean_PBEsol_born_charge_along_a_b_c_e": [0.86, 0.53, 0.41]}}, "framework's_bonds": {"ideal": 96, "lost": 0, "new": 2}, "valence_edge": {"over_the_mean_potential_at_the_oxygen_cores_eV": 122.68, "elements'_shares": {"O": 0.98}}, "conduction_edge": {"over_the_mean_potential_at_the_oxygen_cores_eV": 124.99, "elements'_shares": {"Ti": 0.94, "O": 0.05}}}, "changes": {"from": "rutile TiO₂, stress-free", "1000 over the mean static permittivity": {"r²SCAN+rVV10": 2.7, "PBEsol": 2.5, "LDA": 2.1, "methods_agree_on_the_sign": "yes"}, "the permittivity between fields of ±1 MV/cm along the most polarisable axis": {"r²SCAN+rVV10": -20.0, "PBEsol": -65.0, "LDA": -24.0, "methods_agree_on_the_sign": "yes"}, "the gap, in eV": {"r²SCAN+rVV10": 0.1, "PBEsol": 0.11, "LDA": 0.09, "HSE06": 0.09, "dielectric-dependent hybrid": 0.2, "methods_agree_on_the_sign": "yes"}}, "r²SCAN+rVV10_structure": {"cell_A": [[4.555, 4.626, 6.032], [4.548, 4.63, -6.03], [-4.645, 4.721, -6.035]], "fractional_positions": {"Ti": "0.1316 0.3696 0.0194; 0.0105 0.9827 0.0094; 0.3691 0.1125 0.0072; 0.1312 0.8844 0.4945; 0.0175 0.4916 0.5258; 0.3753 0.6282 0.5152; 0.2735 0.2414 0.5246; 0.5082 0.0119 0.4946; 0.8811 0.1231 0.4906; 0.2393 0.7533 0.9736; 0.6339 0.8676 0.0113; 0.4942 0.4885 0.9967; 0.8479 0.6270 0.9733; 0.7568 0.2293 0.0120; 0.7499 0.7621 0.4898", "La": "0.6489 0.4039 0.4960", "O": "0.1033 0.0999 0.4944; 0.2277 0.2722 0.7029; 0.4777 0.0310 0.6955; 0.0416 0.4961 0.2944; 0.0836 0.6001 0.9811; 0.2863 0.2317 0.3067; 0.1551 0.1428 0.0117; 0.3306 0.3530 0.9839; 0.5974 0.0873 0.0067; 0.0239 0.9750 0.8048; 0.2711 0.7311 0.7920; 0.1479 0.6534 0.5074; 0.3419 0.8595 0.4954; 0.5270 0.4706 0.8068; 0.2082 0.7653 0.1963; 0.3855 0.4128 0.5104; 0.5674 0.6537 0.4906; 0.7897 0.2019 0.8389; 0.4423 0.5349 0.1581; 0.6705 0.1300 0.5046; 0.8931 0.3348 0.4823; 0.7111 0.2736 0.1933; 0.9726 0.0182 0.2061; 0.7196 0.7802 0.6949; 0.9479 0.5156 0.6854; 0.5274 0.9864 0.2984; 0.3969 0.8996 0.0014; 0.7664 0.7113 0.3093; 0.6484 0.6488 0.0006; 0.8400 0.8435 0.0009; 0.9027 0.3956 0.0102; 0.9058 0.8961 0.5031", "H": "0.1066 0.5807 0.2692"}}, "notes_on_the_results": {"doubts": ["The rutile cell is partly rebuilt, since its framework has 2 bonds that the ideal phase lacks.", "In r²SCAN+rVV10, PBEsol and the LDA a field of 1 MV/cm seems to switch the cell to another polarisation or form, which may even lie slightly lower, so the permittivity between the fields includes that jump, and may not be reversible.", "In r²SCAN+rVV10, PBEsol and the LDA the cell is polar, so its permittivity may be a frozen ferroelectric's, and far from that at room temperature."]}, "run_times": ["a search with the learned potential PET-MAD, 2 runs (49 atoms): 369 to 505 s each on 16 vCPUs (AMD EPYC).", "a search with the learned potential PET-MAD, 2 runs (49 atoms): 414 to 467 s each on 32 vCPUs (AMD EPYC, Intel Xeon).", "PBEsol relaxation in VASP, 16 runs (49 atoms): 409 to 1,327 s each on 32 vCPUs (AMD EPYC, Intel Xeon).", "PBEsol forces on displaced atoms in VASP, 32 runs (49 atoms): 1,136 to 4,102 s each on 32 vCPUs (AMD EPYC, Intel Xeon).", "r²SCAN+rVV10 relaxation in VASP, 4 runs (49 atoms): 594 to 2,503 s each on 32 vCPUs (AMD EPYC, Intel Xeon).", "PBEsol permittivity and Born charges by perturbation theory in VASP, 3 runs (49 atoms): 3,499 to 6,352 s each on 32 vCPUs (AMD EPYC, Intel Xeon).", "r²SCAN+rVV10 forces on displaced atoms in VASP, 17 runs (49 atoms): 1,030 to 2,934 s each on 32 vCPUs (AMD EPYC, Intel Xeon).", "r²SCAN+rVV10 relaxation under constant forces in VASP, 9 runs (49 atoms): 1,685 to 3,833 s each on 32 vCPUs (AMD EPYC, Intel Xeon).", "r²SCAN+rVV10 levels on a fine mesh in VASP (49 atoms): 3,115 s on 32 vCPUs (AMD EPYC).", "PBEsol relaxation under constant forces in VASP, 5 runs (49 atoms): 848 to 1,393 s each on 32 vCPUs (AMD EPYC, Intel Xeon).", "PBEsol levels on a fine mesh in VASP, 3 runs (49 atoms): 704 to 1,270 s each on 32 vCPUs (AMD EPYC, Intel Xeon).", "LDA relaxation in VASP, 3 runs (49 atoms): 700 to 1,232 s each on 32 vCPUs (AMD EPYC).", "LDA forces on displaced atoms in VASP, 9 runs (49 atoms): 606 to 2,034 s each on 32 vCPUs (AMD EPYC).", "LDA permittivity and Born charges by perturbation theory in VASP (49 atoms): 3,284 s on 32 vCPUs (AMD EPYC).", "LDA relaxation under constant forces in VASP, 3 runs (49 atoms): 701 to 1,310 s each on 32 vCPUs (AMD EPYC, Intel Xeon).", "LDA levels on a fine mesh in VASP (49 atoms): 825 s on 32 vCPUs (AMD EPYC).", "HSE06 single point in VASP, 2 runs (49 atoms): 1,272 to 1,928 s each on 32 vCPUs (AMD EPYC, Intel Xeon).", "dielectric-dependent hybrid single point in VASP (49 atoms): 2,064 s on 32 vCPUs (Intel Xeon)."]}